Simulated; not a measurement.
{"formula": "BaPtCuGa5", "space_group": "Imm2", "property": "relaxed structure and formation energy", "method": {"name": "r²SCAN", "program": "dft", "known_error": "On alloys and other crystals with few anions or none in our tests, it missed measured formation enthalpies by 0.05 eV per atom and volumes by 1.5% on average. Its competing phases and elements may have used any of our builds. Put on one zero, their energies agreed within 0.13 meV per atom in nine of ten, but about one magnetic run in fifty ended in another state."}, "notes": ["A learned potential took the relaxation's first steps, and DFT finished it. No distortion of lower symmetry was looked for, except any that an order of spins or orbitals brings, so the crystal may be unstable against one.", "The values with spin–orbit coupling rest on a further run, with no atom moved. All the others leave it out.", "The hull is built from a list of measured and predicted phases of these elements, in the same method. Most of those were relaxed by a learned potential and then loosely by DFT, which in a few left the potential's cell as it was.", "In our tests the cohesive energies of 22 transition metals missed by 0.4 eV per atom on average, and a compound carries its elements' errors in proportion.", "The states at the Fermi level are averaged over about 0.1 eV.", "A label such as Ga1 counts that element's sites, in the structure's order.", "The formation energy is relative to bcc Ba, fcc Pt, fcc Cu and α-Ga.", "Our list of phases has no other structure of this formula, so none was compared."], "values": {"formation_energy_eV_per_atom": -0.491, "energy_above_hull_meV_per_atom": 42, "cohesive_energy_eV_per_atom": 3.72, "band_gap_eV": 0.0, "states_at_fermi_level_per_eV_per_atom": 0.34, "unenhanced_sommerfeld_coefficient_mJ_per_K2_per_mol_of_atoms": 0.8, "density_g_per_cm3": 8.01, "volume_Å3_per_atom": 19.3, "magnetic_order": "none", "formation_energy_with_spin_orbit_eV_per_atom": -0.486, "band_gap_with_spin_orbit_eV": 0.0, "states_at_fermi_level_with_spin_orbit_per_eV_per_atom": 0.34, "dimensions_of_bonding": 3, "is_polar": true, "nearest_neighbours_Å": {"Cu–Ga": 2.32, "Pt–Ga": 2.42, "Ba–Cu": 3.38}, "neighbours": {"Ba": "2 Cu at 3.38 Å, 14 Ga at 3.44 to 3.78 Å and 2 Pt at 3.52 Å", "Pt": "7 Ga (1 at 2.42, 2 at 2.55 and 4 at 2.62 Å) and 2 Ba at 3.52 Å", "Cu": "7 Ga (1 at 2.32, 2 at 2.45 and 4 at 2.66 Å) and 2 Ba at 3.38 Å", "Ga1": "1 Cu at 2.32 Å, 1 Pt at 2.42 Å (Cu–Ga–Pt 180°), 8 Ga (4 at 2.89 and 4 at 3.05 Å) and 2 Ba at 3.59 Å", "Ga2": "1 Pt at 2.55 Å, 2 Cu at 2.66 Å, 6 Ga at 2.70 to 3.15 Å and 3 Ba (2 at 3.46 and 1 at 3.77 Å)", "Ga3": "1 Cu at 2.45 Å, 2 Pt at 2.62 Å, 6 Ga at 2.75 to 3.15 Å and 3 Ba (2 at 3.44 and 1 at 3.78 Å)"}, "lowest_mixture_of_other_formulas": [{"formula": "BaPtGa6", "space_group": "P4/mmm", "share_of_atoms": 0.333, "formation_energy_eV_per_atom": -0.565, "structure_is_from": "OQMD"}, {"formula": "BaPt2Ga4", "space_group": "Pnma", "share_of_atoms": 0.292, "formation_energy_eV_per_atom": -0.76, "structure_is_by_analogy": true}, {"formula": "BaGa4", "space_group": "I4/mmm", "share_of_atoms": 0.208, "formation_energy_eV_per_atom": -0.509, "structure_is_from": "the Materials Project"}, {"formula": "Cu3Ga", "space_group": "P6_3/mmc", "share_of_atoms": 0.167, "formation_energy_eV_per_atom": -0.105, "structure_is_from": "the Materials Project"}], "energy_above_that_mixture_meV_per_atom": 42}, "structure": {"cell": {"a": 4.223, "b": 7.167, "c": 10.201}, "sites": [["Ba", "2a", 0, 0, 0], ["Pt", "2b", 0, 0.5, 0.2241], ["Cu", "2b", 0, 0.5, 0.7592], ["Ga", "2b", 0, 0.5, 0.9868], ["Ga", "4d", 0, 0.1883, 0.3454], ["Ga", "4d", 0, 0.192, 0.6544]], "relaxed_in": "r²SCAN", "before_relaxation": {"source": "a calculated one from the Open Quantum Materials Database", "space_group": "Imm2", "cell": {"a": 4.275, "b": 7.235, "c": 10.272}, "sites": [["Ba", "2a", 0, 0, 0], ["Pt", "2b", 0, 0.5, 0.2255], ["Cu", "2b", 0, 0.5, 0.7578], ["Ga", "2b", 0, 0.5, 0.9873], ["Ga", "4d", 0, 0.1893, 0.3468], ["Ga", "4d", 0, 0.1916, 0.6528]]}}, "notes_on_the_results": {"notes": ["No moments survive from a start with parallel spins."]}, "run_times": {"relaxation_and_ground_state": ["The learned potential PET-MAD, first guess at the structure, which DFT may not use (8 atoms): 11 s on 4 vCPUs (AMD EPYC).", "r²SCAN single point, 4 runs (8 atoms): from 12 s (72 k-points, spin-polarised) to 27 s (288 k-points, spin-polarised, light settings) on 4 vCPUs (AMD EPYC), summing to 81 s.", "r²SCAN relaxation, 2 runs (8 atoms): 13 s (288 k-points, 5 steps) and 16 s (576 k-points, 4 steps) on 16 vCPUs (AMD EPYC).", "r²SCAN single point with band energies (8 atoms, 288 k-points, bands at 244 k-points): 21 s on 16 vCPUs (AMD EPYC).", "r²SCAN single point with density of states (8 atoms, 135 k-points, 1,080-point k-mesh for the density of states): 38 s on 4 vCPUs (AMD EPYC).", "r²SCAN+SOC single point with density of states (8 atoms, 135 k-points, 1,080-point k-mesh for the density of states): 46 s on 16 vCPUs (AMD EPYC).", "Together these used 34 vCPU-minutes."]}}